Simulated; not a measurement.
{"material": "amorphous Bi₁₃Al₈Te₇₉ oxide", "family": "optical oxide films and glasses", "design": {"base": "Te", "second": "Bi", "second_percent": 13, "third": "Al", "third_percent": 8, "fourth": null, "fourth_percent": 0}, "nominal_atomic_percent": {"Al": 2.76, "Bi": 4.49, "O": 65.46, "Te": 27.29}, "method": "One cell of this glass, which learned potentials quenched from the melt and DFT then relaxed. One cell's values scatter about the glass's. Springs kept the hot anions from pairing. So fast a quench leaves more disorder than a real glass has, and the composition may really crystallise or unmix. VASP then calculated the cells in r²SCAN+rVV10 at one k-point, without spin. A learned potential proposes how the ions follow a strain or a field, and directions in which it slides are pinned. That can leave one cell's modulus a fifth too high. The moduli are Voigt's averages, an upper bound. Neighbours are counted within 1.32 times the cation's usual distance to its three nearest anions, and their means are over the cations. The mean bond length averages each kind of bond's median. The formation energy is from the elements' crystals and molecules, with no correction. The electrons' responses are plain r²SCAN's. The spectrum is of independent electrons on a finer mesh, with the empty bands raised by HSE06's shift. Tauc's line is fitted where α is 30,000 to 200,000 per cm, and no gap is given where it ends well below the cells' lowest transitions. The index is at 633 nm, from ε∞ in a finite field, with that spectrum's dispersion.", "check_against_measurements": {"summary": "Against measurements on dense films and bulk glasses of oxides and oxynitrides, this method's mean error, and its root-mean-square error in a change, were: density 1% low and 5% (45 cases); Young's modulus 18% low and 21% (29 cases); index 1% high and 3% (34 cases); dielectric constant κ 3% low and 37% (76 cases); Tauc gap 13% low and 23% (31 cases, and 1 with no value). Over amorphous materials of all sorts, they were 1% high and 2% for 50 bond lengths, and 1% high and 13% for 53 coordination numbers. No formation energy or thermal conductivity was compared.", "properties": {"density": {"bar": "met", "least_change_taken_as_resolved": "12%"}, "Young's modulus": {"bar": "missed, with an error in a change of 21% (23% among films), against a bar of 11% and 64% for predicting no change", "least_change_taken_as_resolved": "26%"}, "refractive index": {"bar": "missed, with an error in a change of 4.1% among films, against a bar of 3.5% and 19% for predicting no change", "least_change_taken_as_resolved": "7%"}, "dielectric constant κ": {"bar": "missed, with an error in a change of 37% (45% among films), against a bar of 15% and 90% for predicting no change", "least_change_taken_as_resolved": "57%"}, "Tauc gap": {"bar": "missed, with an error in a change of 23%, against a bar of 9% and 39% for predicting no change", "least_change_taken_as_resolved": "26%"}, "mean bond length": {"bar": "missed, with an error in a change of 2.7% among films, against a bar of 2% and 22% for predicting no change", "least_change_taken_as_resolved": "4%"}, "mean coordination number": {"bar": "missed, with an error in a change of 13% (15% among films), against a bar of 10% and 69% for predicting no change", "least_change_taken_as_resolved": "17%"}}}, "atoms_in_the_cell": {"Al": 3, "Bi": 5, "O": 66, "Te": 27}, "density_g_per_cm3": 5.93, "youngs_modulus_gpa": 43.987, "mean_coordination": 4.229, "mean_bond_length_angstrom": 2.009, "formation_energy_ev_per_atom": -1.297, "static_dielectric_constant": 25.428, "refractive_index": 2.214, "tauc_gap_ev": 3.828, "bulk_modulus_gpa": 32.231, "shear_modulus_gpa": 17.283, "electronic_dielectric_constant": 4.633, "hse06_gap_between_levels_at_gamma_ev": 3.959, "failures": [], "structure_from_the_learned_potential": {"cubic_cell_side_angstrom": 11.473, "positions_angstrom": {"Al": [[3.13, 7.007, 5.008], [10.436, 4.118, 0.265], [5.548, 3.497, 6.925]], "Bi": [[10.329, 6.866, 6.483], [4.753, 9.592, 3.099], [4.515, 7.749, 11.183], [10.775, 5.137, 3.256], [1.945, 10.009, 0.373]], "O": [[7.194, 6.83, 3.367], [10.432, 8.578, 8.877], [2.553, 6.187, 6.532], [7.05, 6.372, 0.687], [0.049, 8.493, 0.438], [9.085, 1.4, 8.817], [3.714, 11.316, 11.146], [8.453, 10.327, 8.921], [5.837, 11.265, 2.187], [4.163, 3.743, 5.773], [10.284, 11.236, 10.79], [4.535, 5.093, 10.228], [2.573, 1.415, 6.614], [3.478, 8.535, 6.016], [0.036, 3.223, 1.493], [9.911, 1.054, 5.961], [0.807, 0.363, 4.674], [11.327, 3.257, 4.905], [11.461, 4.13, 10.193], [6.15, 1.852, 6.347], [2.802, 2.793, 10.566], [5.415, 0.492, 9.023], [4.247, 2.975, 8.248], [8.694, 2.966, 3.991], [1.085, 10.528, 7.165], [11.256, 5.694, 0.75], [0.409, 5.903, 5.025], [6.036, 8.718, 5.334], [9.487, 6.809, 10.555], [1.887, 1.135, 1.845], [11.389, 8.693, 5.439], [0.201, 5.074, 7.431], [8.407, 9.087, 11.304], [8.183, 0.132, 1.1], [3.469, 11.393, 3.475], [1.095, 10.452, 9.719], [6.885, 4.049, 11.182], [3.049, 2.775, 3.526], [8.624, 8.212, 5.671], [4.475, 3.989, 1.209], [9.598, 10.232, 3.797], [6.735, 4.248, 5.563], [9.259, 5.435, 4.964], [10.945, 0.39, 1.695], [4.054, 7.311, 8.801], [5.527, 1.982, 3.543], [3.643, 8.985, 1.349], [4.837, 6.496, 4.627], [2.699, 5.31, 4.126], [9.711, 2.442, 11.397], [10.67, 7.312, 3.122], [5.079, 10.848, 6.475], [7.539, 11.013, 5.451], [8.48, 5.678, 7.499], [8.881, 4.041, 9.684], [6.219, 8.72, 1.558], [3.476, 9.994, 8.241], [9.042, 4.609, 1.403], [2.57, 8.51, 10.479], [1.651, 3.256, 8.185], [5.551, 9.302, 10.139], [0.213, 1.429, 9.167], [5.325, 5.326, 7.542], [7.129, 2.343, 1.435], [6.856, 3.466, 8.31], [2.133, 7.96, 3.851]], "Te": [[10.698, 1.542, 4.354], [1.786, 9.163, 8.538], [8.185, 2.296, 10.325], [0.38, 8.696, 3.614], [4.313, 4.234, 3.983], [7.131, 1.051, 2.864], [7.808, 7.772, 1.685], [9.259, 10.084, 5.618], [8.625, 8.474, 9.472], [9.665, 10.505, 1.008], [2.822, 1.781, 8.662], [4.627, 3.298, 10.965], [7.412, 5.161, 8.957], [11.197, 3.314, 8.523], [3.846, 1.444, 2.39], [10.397, 11.375, 8.876], [1.51, 4.612, 5.932], [3.663, 5.507, 8.445], [7.158, 4.397, 1.555], [2.231, 11.243, 5.78], [0.541, 1.627, 0.634], [5.531, 11.126, 10.712], [11.377, 6.966, 10.818], [4.878, 9.013, 7.168], [8.542, 3.76, 5.703], [6.688, 6.948, 5.203], [6.68, 0.284, 7.135]]}}, "structure_relaxed_by_dft": {"cubic_cell_side_angstrom": 11.636, "positions_angstrom": {"Al": [[3.153, 7.062, 5.125], [10.633, 4.16, 0.334], [5.613, 3.515, 7.008]], "Bi": [[10.331, 7.082, 6.671], [4.866, 9.776, 3.004], [4.584, 7.916, 11.268], [10.917, 5.183, 3.419], [1.978, 10.142, 0.267]], "O": [[7.127, 7.103, 3.357], [10.423, 8.457, 8.584], [2.554, 6.252, 6.658], [7.282, 6.488, 0.707], [0.21, 8.561, 0.481], [9.203, 1.386, 9.012], [3.797, 11.468, 11.261], [8.686, 10.414, 9.128], [5.937, 11.473, 2.096], [4.228, 3.75, 5.858], [10.533, 11.341, 10.955], [4.654, 5.155, 10.349], [2.571, 1.455, 6.8], [3.514, 8.62, 6.113], [0.072, 3.253, 1.503], [10.058, 1.062, 6.074], [0.847, 0.466, 4.822], [11.411, 3.293, 4.997], [11.581, 4.229, 10.374], [6.171, 1.83, 6.483], [2.922, 2.865, 10.726], [5.468, 0.483, 9.111], [4.29, 3.022, 8.363], [8.764, 2.881, 4.082], [1.142, 10.675, 7.229], [11.41, 5.772, 0.787], [0.372, 5.938, 5.162], [6.053, 8.832, 5.386], [9.782, 7.037, 10.71], [1.911, 1.181, 1.953], [11.524, 8.752, 5.583], [0.2, 5.142, 7.625], [8.622, 9.208, 11.482], [8.356, 0.141, 1.08], [3.577, 11.556, 3.452], [1.102, 10.535, 9.781], [7.072, 4.14, 11.366], [3.13, 2.785, 3.591], [8.688, 8.4, 5.816], [4.583, 4.046, 1.208], [9.691, 10.376, 3.921], [6.8, 4.25, 5.642], [9.26, 5.445, 4.903], [11.089, 0.466, 1.714], [4.175, 7.374, 8.919], [5.606, 1.96, 3.548], [3.672, 9.138, 1.307], [4.872, 6.57, 4.756], [2.738, 5.348, 4.26], [9.834, 2.542, 11.528], [10.847, 7.374, 3.233], [5.167, 10.976, 6.574], [7.624, 11.181, 5.572], [8.513, 5.782, 7.565], [8.965, 4.086, 9.699], [6.301, 8.868, 1.423], [3.519, 10.11, 8.287], [9.222, 4.623, 1.459], [2.642, 8.653, 10.538], [1.672, 3.313, 8.4], [5.617, 9.481, 10.219], [0.189, 1.475, 9.353], [5.382, 5.363, 7.63], [7.258, 2.402, 1.472], [6.914, 3.514, 8.386], [2.11, 7.989, 3.989]], "Te": [[10.826, 1.563, 4.474], [1.826, 9.302, 8.573], [8.317, 2.398, 10.471], [0.378, 8.739, 3.773], [4.321, 4.273, 4.087], [7.205, 1.081, 2.857], [7.902, 7.96, 1.672], [9.344, 10.268, 5.73], [8.783, 8.565, 9.622], [9.84, 10.709, 1.012], [2.881, 1.863, 8.823], [4.733, 3.38, 11.136], [7.481, 5.204, 9.007], [11.388, 3.398, 8.709], [3.903, 1.474, 2.422], [10.555, 11.617, 9.046], [1.456, 4.721, 6.117], [3.772, 5.581, 8.587], [7.343, 4.472, 1.564], [2.262, 11.488, 5.898], [0.603, 1.641, 0.718], [5.601, 11.294, 10.801], [0.014, 7.024, 11.054], [4.93, 9.14, 7.209], [8.617, 3.81, 5.722], [6.707, 7.073, 5.196], [6.737, 0.274, 7.248]]}}, "run_times": ["melt and quench on the learned potential PET-MAD-S 1.6 (with VASP's single points, to correct its pressure), 6 runs (99 to 101 atoms): 3,565 to 7,773 s each on 4 vCPUs (AMD EPYC, Intel Xeon).", "r²SCAN+rVV10 relaxation in VASP, 6 runs (99 to 101 atoms): 460 to 1,570 s each on 16 vCPUs (AMD EPYC).", "r²SCAN response to a field in VASP, 4 runs (99 to 101 atoms): 1,471 to 6,855 s each on 16 vCPUs (AMD EPYC).", "a step, with no result: 1,917 s on 16 vCPUs (Intel Xeon).", "r²SCAN+rVV10 elastic constants in VASP, with no result: 1,122 s on 16 vCPUs (AMD EPYC).", "HSE06 levels in VASP, 4 runs (99 to 101 atoms): 178 to 265 s each on 16 vCPUs (AMD EPYC, Intel Xeon).", "r²SCAN optical spectrum in VASP, 4 runs (99 to 101 atoms): 609 to 845 s each on 16 vCPUs (AMD EPYC).", "r²SCAN+rVV10 force constants in VASP, 3 runs (99 to 101 atoms): 538 to 656 s each on 16 vCPUs (AMD EPYC).", "r²SCAN+rVV10 elastic constants in VASP, 5 runs (99 to 101 atoms): 818 to 2,106 s each on 16 vCPUs (AMD EPYC, Intel Xeon)."]}